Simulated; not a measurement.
{"formula": "AgGa2Br8", "space_group": "C2/m", "property": "relaxed structure and formation energy", "method": {"name": "r²SCAN+rVV10", "program": "dft", "known_error": "On crystals of molecules or chains in our tests, it missed measured formation enthalpies by 0.07 eV per atom and volumes by 3% on average. Its competing phases and elements may have used any of our builds. Put on one zero, their energies agreed within 0.13 meV per atom in nine of ten, but about one magnetic run in fifty ended in another state."}, "notes": ["A learned potential took the relaxation's first steps, and DFT finished it. No distortion of lower symmetry was looked for, except any that an order of spins or orbitals brings, so the crystal may be unstable against one.", "The hull is built from a list of measured and predicted phases of these elements, in the same method. Most of those were relaxed by a learned potential and then loosely by DFT, which in a few left the potential's cell as it was.", "In our tests the cohesive energies of 22 transition metals missed by 0.4 eV per atom on average, and a compound carries its elements' errors in proportion.", "A label such as Br1 counts that element's sites, in the structure's order.", "The formation energy is relative to fcc Ag, α-Ga and solid Br₂.", "Our list of phases has no other structure of this formula, so none was compared.", "Its gap is called direct or indirect in the zone of the magnetic cell, which is twice as large as the crystal's primitive cell and folds its bands.", "r²SCAN+rVV10 can choose the wrong magnetic order, or give one to a crystal that really has none."], "caution": "Some of these results are doubtful; see the notes after them.", "structure": {"cell": {"a": 12.192, "b": 9.026, "c": 6.455, "beta": 87.25}, "sites": [["Ag", "2a", 0, 0, 0], ["Ga", "4i", 0.2109, 0, 0.345], ["Br", "4i", 0.2019, 0, 0.704], ["Br", "4i", 0.3885, 0, 0.2164], ["Br", "8j", 0.1036, 0.1987, 0.216]], "relaxed_in": "r²SCAN+rVV10", "before_relaxation": {"source": "a calculated one from the Alexandria database", "space_group": "C2/m", "cell": {"a": 12.391, "b": 10.029, "c": 6.885, "beta": 90.14}, "sites": [["Ag", "2a", 0, 0, 0], ["Ga", "4i", 0.22, 0, 0.3332], ["Br", "4i", 0.2088, 0, 0.6707], ["Br", "4i", 0.3934, 0, 0.2141], ["Br", "8j", 0.112, 0.18, 0.1948]]}}, "values": {"formation_energy_eV_per_atom": -0.744, "energy_above_hull_meV_per_atom": 4, "cohesive_energy_eV_per_atom": 2.66, "band_gap_eV": 0.48, "gap_is_direct": false, "least_direct_gap_eV": 0.5, "density_g_per_cm3": 4.15, "volume_Å3_per_atom": 32.25, "magnetic_order": "antiferromagnetic", "kind_of_order_is_decided_in_this_method": true, "net_moment_μB_per_formula_unit": 0.0, "dimensions_of_bonding": 1, "is_polar": false, "nearest_neighbours_Å": {"Ga–Br": 2.28, "Ag–Br": 2.63}, "neighbours": {"Ag": "6 Br (4 at 2.63 and 2 at 3.04 Å) [AgBr₆ octahedron, uneven bonds, angles 86 to 94°]", "Ga": "4 Br (1 at 2.28, 1 at 2.31 and 2 at 2.39 Å) [GaBr₄ tetrahedron, angles 97 to 113°]", "Br1": "1 Ga at 2.31 Å and 1 Ag at 3.04 Å (Ga–Br–Ag 129°)", "Br2": "1 Ga at 2.28 Å", "Br3": "1 Ga at 2.39 Å and 1 Ag at 2.63 Å (Ga–Br–Ag 88°)"}, "shortest_distances_of_other_pairs_Å": {"Ag–Ga": 3.48}, "lowest_mixture_of_other_formulas": [{"formula": "AgGaBr4", "space_group": "P-42c", "share_of_atoms": 0.545, "formation_energy_eV_per_atom": -0.764, "structure_is_by_analogy": true}, {"formula": "GaBr3", "space_group": "P2_1/c", "share_of_atoms": 0.364, "formation_energy_eV_per_atom": -0.912, "structure_is_from": "the Materials Project"}, {"formula": "Br2", "share_of_atoms": 0.091}], "energy_above_that_mixture_meV_per_atom": 4}, "notes_on_the_results": {"notes": ["Through its 6 Br, Ag shares edges with 2 Ga, and corners with 2 Ga. Through its 4 Br, Ga shares an edge with 1 Ag, and a corner with 1 Ag.", "The strongest bonds, judged by their lengths, form chains, and the shortest contact between those is Br–Br at 3.66 Å.", "In r²SCAN+rVV10, a gap as narrow as this crystal's is often half the real one, or less."]}, "run_times": {"relaxation_and_ground_state": ["The learned potential PET-MAD, first guess at the structure, which DFT may not use (11 atoms): 15 s on 4 vCPUs (AMD EPYC).", "r²SCAN+rVV10 single point, 2 runs (11 atoms): 13 s (50 k-points, light settings) and 16 s (24 k-points, spin-polarised) on 4 vCPUs (Intel Xeon).", "r²SCAN+rVV10 single point, 16 runs (spin-polarised): from 6 s (11 atoms, 60 k-points, light settings) to 19 s (22 atoms, 48 k-points, light settings) on 16 vCPUs (Intel Xeon), summing to 3.0 min.", "r²SCAN+rVV10 relaxation, 5 runs (spin-polarised): from 8 s (11 atoms, 50 k-points, 2 steps) to 67 s (11 atoms, 120 k-points, 2 steps) on 16 vCPUs, summing to 2.4 min.", "r²SCAN+rVV10 single point with band energies, 2 runs (22 atoms, 60 k-points, spin-polarised): 34 s (bands at 37 k-points) and 75 s (bands at 78 k-points) on 16 vCPUs (Intel Xeon).", "Together these used 2.0 vCPU-hours."]}}